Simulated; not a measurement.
{"formula": "PdPt2Zn", "space_group": "P4/mmm", "property": "orbital make-up of the electronic states", "method": {"name": "r²SCAN, with Löwdin's projections of the states", "program": "our DFT code", "known_error": "In our tests on 61 crystals, our DFT code and VASP agreed within 0.05 eV on a centre and 1 point on a share nine times in ten, but another choice of orbitals often changes a share by 10 to 60% of itself, and typically moves a centre by 0.1 eV, or by 0.3 for an early metal's d and 0.7 for a metal's p."}, "notes": ["Our DFT code projects the states on free atoms' orbitals, made orthogonal by Löwdin's method, and our own script averages over energy, so counts and shares are approximate.", "A shell's centre is the mean energy of the middle 80% of its filled states, over all its element's atoms, and its marks are the means around their 10% and 90% points. Its count includes its share of the bonds, so a formally empty shell has one too.", "In our tests against measurement (in arXiv:1505.05245 and arXiv:2007.11150), r²SCAN put the d states of Zn and Cd 1.6 to 3.2 eV too high.", "Energies are from the Fermi level, and states are counted down to −12 eV, or −17 for Zn 3d. A shell may have gaps between its marks, so its centre is a mean and needn't be a level. Weight in a distant band can pull a mark far out, and the centre too.", "Densities of states are of both spins, and are converged to about 5%, except beside narrow peaks and in dips. Those at the Fermi level are averaged over about 0.1 eV, so beside a steep edge they take in its tail.", "The rest of the states lies in shells that aren't named, such as most elements' outer s, or in no orbital, as between the atoms. Most metals' empty p shells aren't projected on, so their neighbours' counts and shares take in part of that weight.", "These states are calculated without spin–orbit coupling, which would split Pt 5d."], "values": {"filled_shells": {"Pd 4d": {"electrons_per_atom": 9.3, "centre_eV": -3.03, "lower_mark_eV": -5.4, "upper_mark_eV": -1.0}, "Pt 5d": {"electrons_per_atom": 9.1, "centre_eV": -3.15, "lower_mark_eV": -5.6, "upper_mark_eV": -0.9}, "Zn 3d": {"electrons_per_atom": 10.0, "centre_eV": -7.15, "lower_mark_eV": -7.4, "upper_mark_eV": -6.1}}, "states_at_the_fermi_level_per_eV_per_atom": 0.97, "mean_states_per_eV_per_atom_in_ranges_from_the_fermi_level": {"−1.5 to 0 eV": 1.03, "−0.3 to 0 eV": 0.83, "0 to 0.3 eV": 0.93, "0 to 1.5 eV": 0.36}, "shares_at_the_fermi_level_percent": {"Pt 5d": 53, "Pd 4d": 26, "the rest": 20}, "states_at_the_fermi_level_per_eV_per_atom_of_its_element": {"Pd 4d": 1.02, "Pt 5d": 1.03, "Zn 3d": 0.019}}, "structure": {"cell": {"a": 3.894, "c": 3.873}, "sites": [["Pd", "1a", 0, 0, 0], ["Pt", "2e", 0, 0.5, 0.5], ["Zn", "1c", 0.5, 0.5, 0]], "relaxed_in": "r²SCAN", "starting_structure": "a calculated one from the Alexandria database"}, "ground_state": {"method": "r²SCAN", "program": "our DFT code", "energy_above_hull_meV_per_atom": 24, "magnetic_order": "none"}, "notes_on_the_results": {"notes": ["Within 1.5 eV of the Fermi level the density of states, per eV and atom and averaged over about 0.1 eV, is highest (1.87) at the lower end of that range. Within 1.5 eV of the Fermi level it is lowest (0.11) at +1.45 eV."]}, "run_times": {"this_property": ["Our DFT code, r²SCAN single point with density of states (4 atoms, 9×9×9 k-mesh, 17×17×17 k-mesh for the density of states): 17 s on 4 vCPUs (AMD EPYC)."]}}